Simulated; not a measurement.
{"formula": "CsPb2Br5", "space_group": "I4/mcm", "property": "refractive index and optical absorption", "method": {"name": "r²SCAN+rVV10 by independent particles, moved to HSE06's gap, without excitons, local fields, phonons or spin–orbit coupling", "program": "dft", "known_error": "In our tests on 54 crystals with direct gaps over 1.2 eV, it missed the refractive index measured below the gap by 3% on average, while Abbe numbers were about a quarter too high, and absorption near the edge was often only half the measured."}, "notes": ["If p, d or f levels of Pb form a band edge, spin–orbit coupling mixes them, which can brighten a weak or forbidden transition, though not one that parity forbids, and can shrink the spread between polarisations.", "The onsets share the error of HSE06's gap. In our tests on ten halides of Tl or Pb, HSE06 without spin–orbit coupling missed the measured gap by 0.3 eV on average, either way.", "In our tests on five halides of Tl or Pb, HSE06's gap with the coupling was 0.4 to 1.0 eV narrower than the measured one.", "Coordinates of k are in the reciprocal axes of the conventional cell.", "The remaining notes are on the crystal's structure and ground state.", "Without spin–orbit coupling, the gap in r²SCAN+rVV10 of a halide of Tl or Pb is typically about 10% too narrow.", "With spin–orbit coupling a gap in r²SCAN+rVV10 is usually too narrow, so it needn't be nearer the real one than the gap without."], "caution": "Some of these results are doubtful; see the notes after them.", "structure": {"cell": {"a": 8.452, "c": 14.983}, "sites": [["Cs", "4a", 0, 0, 0.25], ["Pb", "8h", 0.1653, 0.6653, 0], ["Br", "4c", 0, 0, 0], ["Br", "16l", 0.1527, 0.6527, 0.3691]], "relaxed_in": "r²SCAN+rVV10", "starting_structure": "a calculated one from the Materials Project"}, "values": {"refractive_index_at_long_wavelengths": 2.16, "electronic_permittivity": 4.65, "refractive_index_at_589_nm": 2.25, "refractive_index_at_589_nm_by_polarisation": {"across c": 2.29, "along c": 2.19}, "birefringence_at_long_wavelengths": 0.082, "birefringence_at_589_nm": 0.099, "abbe_number": 16, "onset_of_direct_absorption_at_1_per_μm_eV": 4.19, "onset_above_band_gap_eV": 0.32, "onset_of_direct_absorption_at_10_per_μm_eV": 4.38, "direct_absorption_at_589_nm_per_μm": 0, "efficiency_of_an_ideal_solar_cell_0.5_μm_thick_by_direct_absorption_percent": 0.0}, "ground_state": {"method": "r²SCAN+rVV10", "program": "dft", "energy_above_hull_meV_per_atom": 0, "magnetic_order": "none"}, "notes_on_the_results": {"notes": ["Every transition is moved up by 0.48 eV, which makes the least direct gap 4.11 eV, as in HSE06. The band gap in HSE06 is 3.87 eV, and without phonons nothing is absorbed between the two.", "The transition across r²SCAN+rVV10's least direct gap, at a point near k = (0.07, 0.07, 1), is weak: its Kane energy 2|p|²/m is 0.11 eV, as a mean over polarisations (0.17 across c and 0.00 along c). The first transition at that point whose mean Kane energy is 1 eV or more lies 0.60 eV higher.", "Some polarisation reaches 1 per μm at 4.17 eV, and at 4.35 eV all of them do, a spread of 0.18 eV. By axis, it is first reached at 4.17 eV across c and 4.35 eV along c.", "Up to 11 eV, the mean ε₂, smoothed by 0.1 eV, has peaks of 12 at 5.6 eV and 3.5 at 9.0 eV.", "Spin–orbit coupling, which is left out, narrows the least direct gap by 0.63 eV, and may move the onsets by as much."]}, "run_times": {"this_property": ["HSE06 single point with band energies (16 atoms, 16 k-points, bands at 5 k-points): 36 s on 16 vCPUs (AMD EPYC).", "r²SCAN+rVV10 single point with independent-particle optics, 2 runs (16 atoms, 32 k-points): 26 s (1 k-point for the optics, 44 empty bands) and 3.7 min (92 empty bands, k·p interpolation between the k-points) on 4 vCPUs (AMD EPYC).", "Together these used 26 vCPU-minutes."]}}